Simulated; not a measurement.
{"reaction": "[Ce(H₂O)₉]⁴⁺ + C₂O₄²⁻ ⇌ [Ce(C₂O₄)(H₂O)₆]²⁺ + 3 H₂O", "what": "Binding of C₂O₄²⁻, to give Ce(IV) with 1 × oxalate, at a net charge of +2", "ligand": {"name": "oxalate", "as_a_neutral_molecule": "C₂H₂O₄", "SMILES_without_its_movable_protons,_and_with_its_donors_numbered": "[O-:1]C(=[O:2])C([O-:3])=[O:4]"}, "about": "An equilibrium in water at 25 °C and infinite dilution, of the sort that decides what wet etches, cleans and polishes dissolve and keep in solution. A complex here has one central atom, and is given in its lowest form found, with whatever number of bound waters that has. Ions and ligands are crossed to fill series, so many of these species would really precipitate, polymerise or react further, or form too slowly to be seen, and none of that is considered.", "series": ["Binding of C₂O₄²⁻, to give M(IV) with 1 × oxalate, at a net charge of +2", "Binding of L, with a charge of −2, to give Ce(IV) with 1 × L, at a net charge of +2", "Binding of C₂O₄²⁻, to give Ce(IV) with n × oxalate, at a net charge of +4 − 2n"], "method": {"solvent": "There are two models of the water, both inside a continuum. The fuller one gives each solute 12 explicit outer waters, beyond any that are bound to its centre. The other has no outer waters. The continuum has no hydrogen bonds, and hydrates small or highly charged ions too weakly, so without outer waters a reaction that neutralises charge is often too favourable by many powers of ten.", "structures": "The learned potential OrbMol-v2, with a cheap continuum and corrections from DFT, searched the number of bound waters, the donors, the protons' places, the shape and the conformation. The lowest forms were then relaxed in B3LYP-D4 by PySCF, in C-PCM water with SMD's radii, with def2-SVP on H to F, def2-TZVP on heavier atoms (less the main groups' f functions), and diffuse functions on N, chalcogens and halogens. They were ranked by their free energy in ωB97M-V, the main method, less 8 kJ/mol for each bound water, which is our estimate of its gain from outer waters. The lowest was given outer waters, as were any close second and any likely form with one or two more bound waters, which may last only among outer ones. The lowest of those was then taken, by that method and the potential's vibrations, or by DFT's own where those were in doubt. It's used in every method. The model with no outer waters uses the form from which that cluster was begun, which needn't be its own lowest. Except under its clusters, a species is described below as it is with no outer waters.", "outer_waters": "The learned potential searched about 250 arrangements of the outer waters on that form, and B3LYP-D4 relaxed the whole of the likeliest cluster in which the solute keeps its protons and ligands. Its vibrations are from one-sided differences of DFT's forces, less the potential's estimate of their anharmonic error. A solute X has the chemical potential of X(H₂O)₁₂, less that of (H₂O)₁₂ at a twelfth of the liquid's concentration. One minimum so stands for the liquid's many arrangements. Bound waters may come off as it relaxes, which leaves more than 12 outer ones, and those further ones are subtracted at water's own chemical potential. The solute's conformation isn't searched again among the waters, so it may keep an inner hydrogen bond that they would really open. A free ligand, or an ion with only water's ligands, usually has the mean of two or three independent searches. Any CCSD(T) value with outer waters is ωB97M-V's, plus what CCSD(T) changes in the reaction without them, in which each proton is for this counted as H₃O⁺ less H₂O. There is none if a species has another form among the waters.", "free_energies": "All methods share the terms for nuclear motion: a rigid rotor with B3LYP-D4's unscaled harmonic vibrations, from differences of its forces, with Grimme's free-rotor entropy for modes under about 100 cm⁻¹. Small imaginary wavenumbers, which waters' nearly free turns often give, count as real. The terms include the spin's multiplicity and the symmetry number, which for a complex and its clusters is that of its donors on the nearest ideal polyhedron, halved if it's chiral and its ligand isn't. A linear complex has the whole molecule's, if that is larger. Other forms, conformers and orbital degeneracy aren't counted. Solutes are at 1 mol/L, and water is the pure liquid.", "stand_ins": "So it searched again, with a closed-shell element standing in for the centre, for the outer waters of [Ce(H₂O)₉]⁴⁺, and for the forms and outer waters of [Ce(C₂O₄)(H₂O)₆]²⁺. DFT relaxed both results with the real element, and the second was taken if it was clearly lower or a new form.", "energies": "Final energies are single points by PySCF, in the def2-TZVPD basis with density fitting, in SMD's continuum of water at 25 °C, with SMD18's radii for Br and I and at least 2 Å for each metal. Elements past Kr have def2's scalar-relativistic core potentials, and there is no other relativity, no spin–orbit coupling and no counterpoise correction. The second continuum is C-PCM, with 1.2 times the van der Waals radii (1.32 Å for H, and at least 2.4 Å for metals) and no surface tensions. The values in a vacuum are on the same structures. There most ions with two or more negative charges don't bind their last electrons, which only the basis holds in. Ce has def2-TZVP, with no diffuse functions.", "water": "With outer waters, a water molecule's chemical potential is the step from (H₂O)₁₂ to (H₂O)₁₃, by the means of about 16 searches of each. Without them, it's that of one molecule in the continuum, at 55.34 mol/L.", "properties": "Charges, spins and Wiberg's bond orders are of ωB97M-V's orbitals in SMD, in intrinsic atomic orbitals that are built on the free atoms' Hartree–Fock orbitals. The frontier levels are that calculation's too, where the lowest empty one is often a diffuse state, and the dipole is about the centre of mass.", "tests": "Of 464 species that were searched again with twice the starts, 13 came out over 14 kJ/mol lower with outer waters, which is 2.5 powers of ten in a constant, and 13 as much higher. The largest fall was 25 kJ/mol. Of 925 searches of outer waters on ions that had several, 1 ended over 25 kJ/mol above their middle one, or the lower of two. Such a stray is left out, but wouldn't be noticed in a complex with a ligand, which nearly always has only one. In 189 reactions with no outer waters, ωB97M-V/def2-QZVPPD was 2.9 kJ/mol from the main method on average (4.2% of their free energies' mean size). In 189 reactions with no outer waters, ωB97M-V by Psi4 was 0.9 kJ/mol from the main method on average (1.3% of their free energies' mean size).", "runs": "The runs below include those on rival forms, whose warnings needn't apply to the forms that are used."}, "results": [{"model": "with 12 outer waters", "equation": "[Ce(H₂O)₉]⁴⁺ + C₂O₄²⁻ ⇌ [Ce(C₂O₄)(H₂O)₆]²⁺ + 3 H₂O", "known_error": "Against 553 binding constants that were measured, or follow from measured constants, ωB97M-V's values with 12 outer waters were 2.5 powers of ten off on average (50% of their mean size), with a mean error of +1.8. The other methods' average misses were: PBE0-D3(BJ) 3.3, r²SCAN-D4 2.9, CCSD(T) 2.5 (on 131). Between like-charged cases that differ only in the ion or the ligand, the 2741 changes were off by 67% of their measured mean size, and 92% of the 1754 of a power of ten or more had the right sign. Within one oxidation state, the 2708 changes were off by 67% of their measured mean size, and 92% of the 1736 of a power of ten or more had the right sign. The check of ωB97M-V, whose marks were 2 powers of ten, 50% and 85%, was missed. For the 172 with a ligand that we class, like this one, as binding by two donors, the mean error was +2.3, with a standard deviation of 1.8. For the 9 with this ligand, the mean error was +1.9, with a standard deviation of 1.5. Too few have this case's charges or this ion to give an error for those.", "scatter": "Independent searches of one solute's outer waters scatter by about 6 kJ/mol, which here is a standard deviation of about 1.4 in the value.", "log₁₀ K of binding": {"ωB97M-V": 12.6, "PBE0-D3(BJ)": 17.4, "r²SCAN-D4": 15.7}, "agreement": "The 3 methods agree in sign, and span 4.8, or 38% of ωB97M-V's value. They share the structures and the model of the water, whose errors aren't in that spread."}, {"model": "with no outer waters", "equation": "[Ce(H₂O)₉]⁴⁺ + C₂O₄²⁻ ⇌ [Ce(C₂O₄)(H₂O)₆]²⁺ + 3 H₂O", "known_error": "Against 553 binding constants that were measured, or follow from measured constants, ωB97M-V's values with no outer waters were 9.3 powers of ten off on average (185% of their mean size), with a mean error of +9.3. The other methods' average misses were: PBE0-D3(BJ) 10.0, r²SCAN-D4 10.1, LC-ωPBE-D3(BJ) 10.4, CCSD(T) 9.1 (on 188). Between like-charged cases that differ only in the ion or the ligand, the 2741 changes were off by 121% of their measured mean size, and 93% of the 1754 of a power of ten or more had the right sign. Within one oxidation state, the 2708 changes were off by 120% of their measured mean size, and 93% of the 1736 of a power of ten or more had the right sign. The check of ωB97M-V, whose marks were 2 powers of ten, 50% and 85%, was missed. For the 172 with a ligand that we class, like this one, as binding by two donors, the mean error was +9.8, with a standard deviation of 4.6. For the 9 with this ligand, the mean error was +8.8, with a standard deviation of 1.9. Too few have this case's charges or this ion to give an error for those.", "log₁₀ K of binding": {"ωB97M-V": 26.8, "PBE0-D3(BJ)": 29.1, "r²SCAN-D4": 28.8, "LC-ωPBE-D3(BJ)": 29.0}, "agreement": "The 4 methods agree in sign, and span 2.3, or 9% of ωB97M-V's value. They share the structures and the model of the water, whose errors aren't in that spread.", "in_another_continuum": {"ωB97M-V in C-PCM": 41.7}}], "free_energy's_parts_kJ_per_mol": {"ωB97M-V energy in a vacuum": -2925.6, "ωB97M-V SMD solvation": 2825.1, "B3LYP-D4 nuclear motion, with spin and symmetry": -52.5, "total with no outer waters": -153.0, "ωB97M-V change to the model with outer waters": 80.9, "total with 12 outer waters": -72.1}, "species": [{"species": "[Ce(H₂O)₉]⁴⁺", "spin": "singlet", "coordination_number": 9, "shape": "tricapped trigonal prismatic", "bonds_to_the_centre": [{"donor": "H₂O", "B3LYP-D4_lengths_Å": [2.429, 2.435, 2.435, 2.436, 2.44, 2.449, 2.452, 2.456, 2.459], "ωB97M-V_bond_orders": [0.47, 0.47, 0.47, 0.47, 0.46, 0.46, 0.44, 0.44, 0.44]}], "ωB97M-V_charges_e": {"Ce": 1.57, "H₂O, on average": 0.27}, "most_positive_proton": {"on": "O", "ωB97M-V_charge_e": 0.445, "B3LYP-D4_bond_length_Å": 0.973}, "ωB97M-V_levels_eV": {"highest filled": -12.824, "lowest empty": -3.709}, "ωB97M-V_dipole_D": 1.84, "ωB97M-V_SMD_solvation_energy_kJ_per_mol": -3161.9, "B3LYP-D4_zero_point_energy_kJ_per_mol": 577.0, "symmetry_number": 6, "searched": {"relaxations by the learned potential": 264, "constitutions ranked by DFT": 10, "forms that DFT began to relax": 6}, "other_forms": [{"form": "[Ce(H₂O)₈]⁴⁺", "spin": "singlet", "shape": "square antiprismatic", "donors": {"H₂O": 8}, "free_energy_above_it_with_no_outer_waters_kJ_per_mol": {"ωB97M-V": 5.7, "PBE0-D3(BJ)": -0.1, "r²SCAN-D4": 8.8, "LC-ωPBE-D3(BJ)": -2.1}}], "forms_compared_with_outer_waters": {"about": "Each is from its own search, and as DFT left it. Their free energies are by ωB97M-V and the learned potential's vibrations, and are unsure by about 10 kJ/mol. ", "forms": [{"form": "[Ce(H₂O)₉]⁴⁺", "spin": "singlet", "shape": "tricapped trigonal prismatic", "donors": {"H₂O": 9}, "free_energy_kJ_per_mol": 0}, {"form": "[Ce(H₂O)₈]⁴⁺", "spin": "singlet", "shape": "square antiprismatic", "donors": {"H₂O": 8}, "free_energy_kJ_per_mol": 7}]}, "its_clusters_with_outer_waters": [{"hydrogen_bonds_given_to_the_outer_waters": 18, "hydrogen_bonds_taken_from_them": 1, "ωB97M-V_charge_on_them_e": 1.22, "B3LYP-D4_bonds_to_the_centre_Å": {"H₂O": [2.387, 2.39, 2.406, 2.432, 2.459, 2.478, 2.481, 2.488, 2.496]}, "ωB97M-V_chemical_potential_less_that_with_no_outer_waters_kJ_per_mol": -79.1}, {"hydrogen_bonds_given_to_the_outer_waters": 18, "hydrogen_bonds_taken_from_them": 1, "ωB97M-V_charge_on_them_e": 1.19, "B3LYP-D4_bonds_to_the_centre_Å": {"H₂O": [2.365, 2.428, 2.446, 2.448, 2.453, 2.468, 2.47, 2.48, 2.505]}, "ωB97M-V_chemical_potential_less_that_with_no_outer_waters_kJ_per_mol": -78.7}]}, {"species": "C₂O₄²⁻", "spin": "singlet", "ωB97M-V_most_negative_donor's_charge_e": -0.78, "ωB97M-V_levels_eV": {"highest filled": -8.676, "lowest empty": 1.176}, "ωB97M-V_dipole_D": 0.0, "ωB97M-V_SMD_solvation_energy_kJ_per_mol": -932.7, "B3LYP-D4_zero_point_energy_kJ_per_mol": 61.3, "symmetry_number": 4, "searched": {"relaxations by the learned potential": 176, "constitutions ranked by DFT": 1, "forms that DFT began to relax": 2}, "its_clusters_with_outer_waters": [{"hydrogen_bonds_given_to_the_outer_waters": 0, "hydrogen_bonds_taken_from_them": 8, "ωB97M-V_charge_on_them_e": -0.58, "ωB97M-V_chemical_potential_less_that_with_no_outer_waters_kJ_per_mol": -24.8}, {"hydrogen_bonds_given_to_the_outer_waters": 0, "hydrogen_bonds_taken_from_them": 8, "ωB97M-V_charge_on_them_e": -0.53, "ωB97M-V_chemical_potential_less_that_with_no_outer_waters_kJ_per_mol": -19.6}, {"hydrogen_bonds_given_to_the_outer_waters": 0, "hydrogen_bonds_taken_from_them": 8, "ωB97M-V_charge_on_them_e": -0.59, "ωB97M-V_chemical_potential_less_that_with_no_outer_waters_kJ_per_mol": -25.5}]}, {"species": "[Ce(C₂O₄)(H₂O)₆]²⁺", "spin": "singlet", "coordination_number": 8, "shape": "square antiprismatic", "bonds_to_the_centre": [{"donor": "carboxyl O of C₂O₄", "B3LYP-D4_lengths_Å": [2.251, 2.256], "ωB97M-V_bond_orders": [0.78, 0.77]}, {"donor": "H₂O", "B3LYP-D4_lengths_Å": [2.447, 2.459, 2.476, 2.477, 2.477, 2.48], "ωB97M-V_bond_orders": [0.43, 0.42, 0.4, 0.41, 0.4, 0.4]}], "ωB97M-V_charges_e": {"Ce": 1.55, "C₂O₄": -1.0, "H₂O, on average": 0.24}, "most_positive_proton": {"on": "O", "ωB97M-V_charge_e": 0.443, "B3LYP-D4_bond_length_Å": 0.972}, "ωB97M-V_levels_eV": {"highest filled": -10.382, "lowest empty": -2.816}, "ωB97M-V_dipole_D": 31.68, "ωB97M-V_SMD_solvation_energy_kJ_per_mol": -1177.1, "B3LYP-D4_zero_point_energy_kJ_per_mol": 445.2, "symmetry_number": 1, "searched": {"relaxations by the learned potential": 880, "constitutions ranked by DFT": 118, "forms that DFT began to relax": 26}, "other_forms": [{"form": "[Ce(C₂HO₄)(OH)(H₂O)₆]²⁺", "spin": "singlet", "shape": "dodecahedral", "donors": {"carboxyl O of C₂HO₄": 1, "H₂O": 6, "OH": 1}, "the_ligands'_movable_protons_are_on": {"carboxyl O": 1}, "free_energy_above_it_with_no_outer_waters_kJ_per_mol": {"ωB97M-V": 13.5, "PBE0-D3(BJ)": 18.1, "r²SCAN-D4": 22.2, "LC-ωPBE-D3(BJ)": 14.1}}, {"form": "[Ce(C₂HO₄)(OH)(H₂O)₆]²⁺", "spin": "singlet", "shape": "tricapped trigonal prismatic", "donors": {"carboxyl O of C₂HO₄": 2, "H₂O": 6, "OH": 1}, "the_ligands'_movable_protons_are_on": {"carboxyl O": 1}, "free_energy_above_it_with_no_outer_waters_kJ_per_mol": {"ωB97M-V": 16.7, "PBE0-D3(BJ)": 28.0, "r²SCAN-D4": 25.1, "LC-ωPBE-D3(BJ)": 21.1}}], "B3LYP-D4_harmonic_wavenumbers_cm⁻¹": "29i 41 46 49 68 79 94 104 107 113 118 122 129 136 144 150 153 168 176 185 212 237 241 251 262 272 286 298 318 335 339 355 358 370 379 477 490 502 505 508 512 516 517 572 756 844 879 1229 1332 1551 1560 1560 1562 1564 1565 1713 1732 3726 3731 3732 3732 3734 3736 3807 3811 3812 3812 3815 3817", "B3LYP-D4_atoms_Å": "Ce 0.000 0.000 0.000; O -2.097 -2.293 -3.037; C -1.724 -1.493 -2.196; O -0.631 -1.561 -1.502; C -2.565 -0.225 -1.838; O -1.994 0.492 -0.920; O -3.626 0.017 -2.386; O 1.562 0.637 1.814; O 0.496 -2.169 1.085; O -0.426 2.332 0.727; O -1.478 -0.289 1.929; O 2.280 -0.572 -0.782; O 0.680 1.342 -1.946; H 2.241 -0.018 2.048; H 1.142 0.899 2.651; H 1.173 -2.178 1.783; H 0.716 -2.901 0.485; H -1.021 2.838 0.148; H 0.355 2.894 0.863; H -1.977 0.498 2.205; H -1.095 -0.668 2.739; H 2.706 -1.279 -0.268; H 2.337 -0.848 -1.713; H 1.547 1.778 -1.908; H 0.046 2.023 -2.227", "forms_compared_with_outer_waters": {"about": "Each is from its own search, and as DFT left it. Their free energies are by ωB97M-V and the learned potential's vibrations, and are unsure by about 10 kJ/mol. ", "forms": [{"form": "[Ce(C₂O₄)(H₂O)₆]²⁺", "spin": "singlet", "shape": "square antiprismatic", "donors": {"carboxyl O of C₂O₄": 2, "H₂O": 6}, "free_energy_kJ_per_mol": 0}, {"form": "[Ce(C₂HO₄)(OH)(H₂O)₆]²⁺", "spin": "singlet", "shape": "dodecahedral", "donors": {"carboxyl O of C₂HO₄": 1, "H₂O": 6, "OH": 1}, "the_ligands'_movable_protons_are_on": {"carboxyl O": 1}, "free_energy_kJ_per_mol": 41}]}, "its_clusters_with_outer_waters": [{"hydrogen_bonds_given_to_the_outer_waters": 11, "hydrogen_bonds_taken_from_them": 4, "ωB97M-V_charge_on_them_e": 0.66, "B3LYP-D4_bonds_to_the_centre_Å": {"carboxyl O of C₂O₄": [2.31, 2.329], "H₂O": [2.379, 2.412, 2.416, 2.445, 2.457, 2.507]}, "ωB97M-V_chemical_potential_less_that_with_no_outer_waters_kJ_per_mol": -48.4}], "the_first_cluster's_B3LYP-D4_atoms_Å": "Ce 0.000 0.000 0.000; O -1.904 -1.496 -3.687; C -1.591 -0.934 -2.647; O -0.566 -1.206 -1.910; C -2.439 0.240 -2.071; O -1.965 0.717 -0.981; O -3.452 0.629 -2.652; O 1.291 0.071 2.037; O 0.177 -2.409 0.671; O -0.373 2.187 1.028; O -1.745 -0.476 1.545; O 2.263 -0.702 -0.652; O 0.708 1.585 -1.681; H 2.226 0.409 2.020; H 0.822 0.547 2.771; H 0.001 -2.522 1.636; H 1.057 -2.784 0.505; H -1.159 2.689 0.696; H 0.432 2.775 0.930; H -2.351 0.276 1.816; H -1.496 -1.006 2.337; H 2.815 -1.202 0.016; H 2.240 -1.250 -1.486; H 1.621 1.899 -1.523; H 0.131 2.398 -1.795; O -2.587 3.528 0.259; H -2.742 4.434 0.621; H -3.350 3.314 -0.341; O 3.396 1.790 -0.702; H 3.153 0.838 -0.803; H 4.121 1.961 -1.322; O -0.865 3.694 -1.984; H -0.380 4.533 -1.991; H -1.450 3.739 -1.194; O 1.841 3.633 0.747; H 2.268 3.809 1.599; H 2.458 3.037 0.270; O 3.893 -1.811 1.143; H 3.456 -2.358 1.814; H 4.052 -0.948 1.584; O -2.978 6.051 1.261; H -2.247 6.652 1.042; H -3.031 6.076 2.229; O -0.665 -2.279 3.278; H -0.034 -1.996 3.959; H -1.185 -2.990 3.685; O -0.170 1.581 3.736; H -0.926 1.097 4.102; H -0.487 1.939 2.878; O -3.380 1.537 2.122; H -3.282 1.868 3.028; H -3.123 2.291 1.543; O 3.872 0.863 1.912; H 3.911 1.370 1.072; H 4.262 1.427 2.596; O 1.868 -2.111 -2.888; H 2.028 -3.064 -2.804; H 0.908 -1.994 -2.715; O -4.577 2.864 -1.450; H -4.229 2.047 -1.880; H -5.390 2.587 -1.000"}], "run_times": ["a search by a learned potential (OrbMol-v2, with a cheap continuum), with single points by B3LYP-D4 in C-PCM water in PySCF, 3 runs (3 to 31 atoms): 18 to 509 s each on 8 vCPUs (AMD EPYC).", "relaxation of the likeliest forms by B3LYP-D4 in C-PCM water, in PySCF, 5 runs (28 to 34 atoms): 1,517 to 3,564 s each on 16 vCPUs (AMD EPYC).", "a search by a learned potential (OrbMol-v2, with a cheap continuum), with single points and forces by B3LYP-D4 in C-PCM water in PySCF (31 atoms): 611 s on 8 vCPUs (AMD EPYC).", "relaxation of the likeliest forms by B3LYP-D4 in C-PCM water, in PySCF, 2 runs (3 to 6 atoms): 17 to 27 s each on 4 vCPUs (AMD EPYC).", "vibrations by B3LYP-D4 in C-PCM water, in PySCF, 2 runs (3 to 6 atoms): 5 to 36 s each on 4 vCPUs (AMD EPYC).", "def2-TZVPD single points in PySCF, in four functionals in SMD water, and in ωB97M-V also in C-PCM and a vacuum, 3 runs (3 to 25 atoms): 11 to 1,342 s each on 4 vCPUs (AMD EPYC).", "def2-TZVPD single points in PySCF, in four functionals in SMD water, and in ωB97M-V also in C-PCM and a vacuum, 14 runs (22 to 34 atoms): 669 to 2,146 s each on 8 vCPUs (AMD EPYC, Intel Xeon).", "vibrations by B3LYP-D4 in C-PCM water, in PySCF, 3 runs (25 to 28 atoms): 1,240 to 1,875 s each on 16 vCPUs (AMD EPYC).", "a search of outer waters by a learned potential (OrbMol-v2, with a cheap continuum), 9 runs (42 to 64 atoms): 415 to 2,336 s each on 32 vCPUs (AMD EPYC, Intel Xeon).", "relaxation with outer waters by B3LYP-D4 in C-PCM water, in PySCF, 11 runs (61 to 64 atoms): 1,048 to 2,874 s each on 32 vCPUs (AMD EPYC, Intel Xeon).", "a search of outer waters by a learned potential (OrbMol-v2, with a cheap continuum), with a closed-shell stand-in for the centre, 6 runs (61 to 64 atoms): 1,114 to 2,277 s each on 32 vCPUs (AMD EPYC, Intel Xeon).", "relaxation with outer waters in PySCF, with no result as it ran out of memory: 476 s on 16 vCPUs (AMD EPYC).", "relaxation with outer waters by B3LYP-D4 in C-PCM water, in PySCF (64 atoms): 1,196 s on 60 vCPUs (AMD EPYC).", "def2-TZVPD single points in PySCF, in three functionals in SMD water, 6 runs (61 to 64 atoms): 1,288 to 2,094 s each on 32 vCPUs (AMD EPYC, Intel Xeon).", "vibrations with outer waters by B3LYP-D4 in C-PCM water, in PySCF, 15 runs (42 to 64 atoms): 1,340 to 6,839 s each on 32 vCPUs (AMD EPYC, Intel Xeon).", "relaxation with outer waters by B3LYP-D4 in C-PCM water, in PySCF, 3 runs (42 atoms): 591 to 2,362 s each on 16 vCPUs (AMD EPYC, Intel Xeon).", "def2-TZVPD single points in PySCF, in three functionals in SMD water, 3 runs (42 atoms): 539 to 714 s each on 16 vCPUs (AMD EPYC).", "a search by a learned potential (OrbMol-v2, with a cheap continuum), with single points by B3LYP-D4 in C-PCM water in PySCF (34 atoms): 796 s on 16 vCPUs (Intel Xeon).", "a search by a learned potential (OrbMol-v2, with a cheap continuum), with single points and forces by B3LYP-D4 in C-PCM water in PySCF, 2 runs (28 to 34 atoms): 1,137 to 1,307 s each on 16 vCPUs (AMD EPYC).", "a search by a learned potential (OrbMol-v2, with a cheap continuum and a closed-shell stand-in for the centre), with single points and forces by B3LYP-D4 in C-PCM water in PySCF (31 atoms): 1,756 s on 16 vCPUs (AMD EPYC).", "vibrations by B3LYP-D4 in C-PCM water, in PySCF, 2 runs (28 atoms): 1,045 to 1,212 s each on 32 vCPUs (AMD EPYC).", "a search for forms with more bound waters by a learned potential (OrbMol-v2, with a cheap continuum), with single points by B3LYP-D4 in C-PCM water in PySCF (31 atoms): 204 s on 8 vCPUs (AMD EPYC)."]}